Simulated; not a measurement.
{"formula": "Mn3Ni2RhP3", "space_group": "Amm2", "property": "magnetic ground state among collinear orders", "method": {"name": "r²SCAN", "program": "dft", "known_error": "On metals of V to Ni other than oxides and halides in our tests, it told rightly whether a magnet has a net moment or is an antiferromagnet in 82 of 96, made strong magnets' net moments 14% too large on average, and gave moments to 13 of 22 that have no magnetic order. Its competing phases and elements may have used any of our builds. Put on one zero, their energies agreed within 0.13 meV per atom in nine of ten, but about one magnetic run in fifty ended in another state."}, "notes": ["The moments are spins alone, and a site's is that within a sphere whose radius is about 0.4 of its atom's shortest bond.", "A label such as Mn1 counts that element's sites, in the structure's order.", "Plain r²SCAN's moments in the antiferromagnetic metals that we tested were about right where the measured ones are large, but 1 to 2 μB too high where those are about 2 μB or less. Plain r²SCAN also gives moments, small or large, to many metals that have no magnetic order.", "r²SCAN's large moments on Mn made several metals' volumes over 5% too large in our tests."], "caution": "Some of these results are doubtful; see the notes after them.", "structure": {"cell": {"a": 3.516, "b": 10.459, "c": 6.091}, "sites": [["Mn", "2a", 0, 0, 0], ["Mn", "4d", 0, 0.2079, 0.4068], ["Ni", "4e", 0.5, 0.133, 0.7322], ["Rh", "2b", 0.5, 0, 0.3599], ["P", "2a", 0, 0, 0.6209], ["P", "4e", 0.5, 0.1648, 0.0983]], "relaxed_in": "r²SCAN", "starting_structure": "a calculated one, made by putting other elements into a structure from the Materials Project or the Crystallography Open Database and relaxing it with the learned potential PET-OMat"}, "values": {"magnetic_order": "antiferromagnetic", "kind_of_order_is_decided_in_this_method": true, "net_moment_μB_per_formula_unit": 0.0, "site_moments_μB": {"Mn1": [3.2, -3.2], "Mn2": [3.61, -3.61], "P1": [0.07, -0.07]}, "list_of_orders": [{"order": "spins opposed in all of the Mn1–Mn2 pairs at 3.09 Å, none of the Mn2–Mn2 pairs at 3.16 Å and all of the Mn1–Mn1 pairs at 3.56 Å", "energy_meV_per_magnetic_atom": -7.7}, {"order": "the ground state's order (spins opposed in none of the Mn1–Mn2 pairs at 3.09 Å, none of the Mn2–Mn2 pairs at 3.16 Å and all of the Mn1–Mn1 pairs at 3.56 Å)", "energy_meV_per_magnetic_atom": -1.6}, {"order": "parallel spins", "energy_meV_per_magnetic_atom": 0}]}, "ground_state": {"method": "r²SCAN", "program": "dft", "energy_above_hull_meV_per_atom": 14}, "notes_on_the_results": {"notes": ["By their coarse meshes of k-points, the list's energies can be several meV off.", "Spins are parallel out to 3.30 Å, and opposed in all of the Mn1–Mn1 pairs at 3.52 Å and in all of the Mn2–Mn2 pairs at 3.52 Å. The spins form alternating (100) layers, 3.5 Å apart.", "This is the lowest state found from ten collinear starts. The list's distances and energies, per Mn, are from rougher runs with fewer k-points, on the structure relaxed from parallel spins. With the two compared states relaxed and with the full k-points, this state lies 19.6 meV per Mn below parallel spins. The order that is lowest in the list ends 1.4 meV per Mn above this one. The list leaves out further states, from +13.2 up.", "This order ends lower than in the list, after a relaxation that strains the crystal by up to 1.3% and shifts atoms by up to 0.07 Å."]}}